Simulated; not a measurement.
{"formula": "Tl2HgI2F2", "space_group": "C2/m", "property": "relaxed structure and formation energy", "method": {"name": "r²SCAN+rVV10", "program": "our DFT code", "known_error": "On layered crystals in our tests, it missed measured formation enthalpies by 0.08 eV per atom and volumes by 1.9% on average. Its competing phases and elements may have used any of our builds. Put on one zero, their energies agreed within 0.13 meV per atom in nine of ten, but about one magnetic run in fifty ended in another state."}, "notes": ["A learned potential took the relaxation's first steps, and DFT finished it. No distortion of lower symmetry was looked for, except any that an order of spins or orbitals brings, so the crystal may be unstable against one.", "The values with spin–orbit coupling rest on a further run, with no atom moved. All the others leave it out. In our tests on six compounds, our DFT code and VASP differed by 0.01 eV per atom on average in the coupling's effect on the formation energy.", "The hull is built from a list of measured and predicted phases of these elements, in the same method. Most of those were relaxed by a learned potential and then loosely by DFT, which in a few left the potential's cell as it was.", "Without spin–orbit coupling, which lowers free atoms of Tl, Pb, Bi and Po, the cohesive energy is too high.", "Our list of phases has no other structure of this formula, so none was compared.", "Without spin–orbit coupling, the gap in r²SCAN+rVV10 of a halide of Tl or Pb is typically about 10% too narrow.", "With spin–orbit coupling a gap in r²SCAN+rVV10 is usually too narrow, so it needn't be nearer the real one than the gap without."], "structure": {"cell": {"a": 13.561, "b": 4.211, "c": 8.49, "beta": 126.66}, "sites": [["Tl", "4i", 0.1699, 0, 0.7464], ["Hg", "2a", 0, 0, 0], ["I", "4i", 0.4243, 0, 0.7047], ["F", "4i", 0.2017, 0, 0.0726]], "relaxed_in": "r²SCAN+rVV10", "before_relaxation": {"source": "a calculated one from the Alexandria database", "space_group": "C2/m", "cell": {"a": 14.335, "b": 4.266, "c": 8.605, "beta": 121.9}, "sites": [["Tl", "4i", 0.1891, 0, 0.7632], ["Hg", "2a", 0, 0, 0], ["I", "4i", 0.4403, 0, 0.7207], ["F", "4i", 0.1949, 0, 0.0678]]}}, "values": {"formation_energy_eV_per_atom": -1.217, "energy_above_hull_meV_per_atom": 5, "cohesive_energy_eV_per_atom": 2.66, "band_gap_eV": 1.94, "gap_is_direct": false, "least_direct_gap_eV": 2.31, "density_g_per_cm3": 7.7, "volume_Å3_per_atom": 27.78, "magnetic_order": "none", "formation_energy_with_spin_orbit_eV_per_atom": -1.161, "band_gap_with_spin_orbit_eV": 1.74, "least_direct_gap_with_spin_orbit_eV": 2.22, "dimensions_of_bonding": 2, "is_polar": false, "nearest_neighbours_Å": {"Hg–F": 2.42, "Tl–F": 2.54, "Hg–I": 2.95}, "neighbours": {"Tl": "3 F (1 at 2.54 and 2 at 2.57 Å) and 5 I (1 at 3.67, 2 at 3.77 and 2 at 3.86 Å) [TlF₃I₅ square antiprism; 1 more I at 4.62 Å]", "Hg": "2 F at 2.42 Å (180° apart) and 4 I at 2.95 Å", "I": "2 Hg at 2.95 Å (91° apart) and 5 Tl (1 at 3.67, 2 at 3.77 and 2 at 3.86 Å)", "F": "1 Hg at 2.42 Å and 3 Tl (1 at 2.54 and 2 at 2.57 Å)"}, "shortest_distances_of_other_pairs_Å": {"Tl–Tl": 3.96, "Tl–Hg": 3.98}, "lowest_mixture_of_other_formulas": [{"formula": "TlF", "space_group": "Pbcm", "share_of_atoms": 0.571, "formation_energy_eV_per_atom": -1.889, "structure_is_from": "the Materials Project"}, {"formula": "HgI2", "space_group": "Cmc2_1", "share_of_atoms": 0.429, "formation_energy_eV_per_atom": -0.332, "structure_is_from": "the Materials Project"}], "energy_above_that_mixture_meV_per_atom": 5}, "notes_on_the_results": {"notes": ["Through its 5 I and 3 F, Tl shares faces with 3 Tl and 1 Hg, edges with 6 Tl and 3 Hg, and corners with 4 Tl and 4 Hg. Through its 4 I and 2 F, Hg shares faces with 2 Tl, edges with 6 Tl and 2 Hg, and corners with 8 Tl.", "The strongest bonds, judged by their lengths, form layers, and the shortest contact between those is Tl–I at 3.86 Å.", "The formation energy is relative to hcp Tl, solid Hg, solid I₂ and F₂ molecules.", "No moments survive from a start with parallel spins.", "The band gap is indirect, from a point near k = (1.08, 0.14, −0.36) to a point near k = (0.92, 0.47, −0.31). The least direct gap lies at a point near k = (0, 0.38, 0.02). Here k is in the reciprocal axes of the conventional cell."]}, "run_times": {"relaxation_and_ground_state": ["The learned potential PET-MAD, first guess at the structure, which DFT may not use (7 atoms): 13 s on 4 vCPUs (AMD EPYC).", "Our DFT code, r²SCAN+rVV10 single point, 2 runs (7 atoms): 3 s (40 k-points) and 18 s (48 k-points, spin-polarised) on 4 vCPUs.", "Our DFT code, r²SCAN+rVV10 relaxation, 2 runs (7 atoms): 12 s (48 k-points, 9 steps) and 23 s (60 k-points, 4 steps) on 4 vCPUs.", "Our DFT code, r²SCAN+rVV10 relaxation (7 atoms, 225 k-points, 4 steps): 13 s on 16 vCPUs (Intel Xeon).", "Our DFT code, r²SCAN+rVV10 single point with band energies, 2 runs (7 atoms, 60 k-points): 7 s (bands at 96 k-points) and 8 s (bands at 107 k-points) on 16 vCPUs (Intel Xeon).", "Our DFT code, r²SCAN+rVV10 single point with band energies (7 atoms, 60 k-points, bands at 15 k-points): 4 s on 4 vCPUs (AMD EPYC).", "Our DFT code, r²SCAN+rVV10+SOC single point with band energies, 2 runs (7 atoms, 40 k-points): 8 s (bands at 14 k-points) and 10 s (with a search for the band edges over many further k-points) on 16 vCPUs (Intel Xeon).", "Together these used 17 vCPU-minutes."]}}